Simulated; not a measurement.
{"formula": "SiC", "crystal": "4H-SiC", "space_group": "P6_3mc", "property": "how much a point defect lowers the lattice thermal conductivity", "of": {"defect": "Nb on C's site", "site": "2a (0, 0, 0.1874)", "charge": 1, "unpaired_electrons": 0, "guest's_distance_from_that_site_in_r²SCAN_Å": 0.97, "masses_amu": {"Nb": 92.9, "C": 12.0}, "1e20_per_cm3_as_percent_of_the_atoms": 0.1}, "series": ["Defects on C's site in 4H-SiC, at a charge of +1, as scatterers of heat", "Nb on C's site in 4H-SiC, at each charge, as a scatterer of heat", "Nb on C's site in different crystals, at a charge of +1, as a scatterer of heat"], "method": {"programs": "VASP 6.6.1 for the forces, phono3py 4.13 for three-phonon scattering and the Boltzmann equation, FourPhonon 1.3 for four-phonon scattering, and our own scripts for the sum over the three lowest branches, isotope scattering (by Tamura's formula), relaxations, force constants and T-matrix", "steps": ["The defect's spin and starting structure were taken from a separate search of ours in VASP, among several structures. By that search's energies in r²SCAN, set against HSE06's band edges, this is its stable charge for Fermi levels from 1.42 to 2.39 eV above the valence-band top, in a gap of 3.14 eV.", "It was relaxed in r²SCAN in supercells of 72 and 256 sites, and from r²SCAN's structure in HSE06 and in PBEsol in 72, each at that method's own lattice constants, in a uniform background charge. Since one k-point can distort a defect in the small supercell, r²SCAN relaxed it there with 3 symmetric ones, and the force that one alone then leaves was taken out of the other two methods' relaxations. Its distances and stretching constants are given for the large supercell in r²SCAN, and for the small one in the other two.", "In each of those, force constants were calculated for the guest and its first neighbours, and for any far-moved or spin-bearing atoms and their neighbours, by moves of ±0.02 Å, with symmetry used for equivalent atoms. In r²SCAN's small supercell that was done for the nearest 21 atoms, out to about the second neighbours, and every method takes the outer ones' part from there. HSE06 and PBEsol take the change from the small supercell to the large one from r²SCAN. Further out, to about 8 Å, the change in the force constants comes from the defect's strain and the pure crystal's third-order constants.", "Each phonon's rate of scattering is the T-matrix's, which holds to all orders for one defect in an endless crystal (after Mingo and others, 2010). It's averaged over the defect's orientations, multiplied by the concentration, and added to the phonon's other rates. A rate that is given for a frequency is a weighted mean over the phonons within about 12% of it, each scaled to it as the fourth power (or within about 20% and as the square, for the pure crystal's). So near a sharp resonance it can be far from the rate at that very frequency. Mass and bonds interfere, so their separate parts don't add up to the whole. A resonance here is a frequency at which one scattering channel's phase shift rises through an odd multiple of π/2, where that channel scatters as strongly as it can. It may be sharp or very broad, and is counted only if the shift goes on by at least 0.1π before it falls back. The shifts are found with the crystal's spectrum smoothed over about 0.2% of its highest frequency, so a resonance that needs a sharper feature of that spectrum, such as a flat band's edge, isn't counted. In 200 tests on coarser grids of frequencies and wavevectors, 96% gave the same result within 3%. In the others the lowest resonance moved by up to 60%, or was found on only one grid.", "The pure crystal was relaxed in each method, at 0 K and with no thermal expansion. HSE06's was relaxed in r²SCAN with the hybrid's change in the forces and stress added, as found in a supercell of 72 atoms.", "Its harmonic force constants come from moving each atom by ±0.02 Å, in r²SCAN in a supercell of 256 atoms. HSE06's and PBEsol's are those, plus the method's own difference from r²SCAN in 72 atoms. Each supercell has one k-point, away from Γ, and a cutoff of 420 eV. The dipoles' long-range part has VASP's Born charges in PBEsol, and the electronic permittivity in r²SCAN from our DFT code. It's multiplied by 1.02 in HSE06 and 0.92 in PBEsol, as fitted to their distant force constants.", "Its third- and fourth-order constants were fitted to the forces in small, randomly shaken supercells, in r²SCAN and in PBEsol. HSE06 has no fit of its own. It takes r²SCAN's, with the third order multiplied by 1.03, the ratio of the two methods' cubic forces in one shaken supercell.", "The conductivity is the lattice's alone, with three-phonon, four-phonon and natural isotope scattering, and is a mean over directions unless one is named. Relaxation times were summed over a mesh of 3,703 wavevectors, except in the three lowest branches, which our own script summed over 6,000 distinct ones that crowd towards Γ. There the three- and four-phonon rates are interpolated, with the three-phonon ones near Γ calculated on meshes two and four times as fine. For longer waves than were calculated, both are taken to fall as the square of the frequency. What the full solution of the Boltzmann equation adds to the relaxation times' result was taken from a mesh of 1,125 wavevectors, and the tunnelling between branches was added."], "known_error": "This method missed our pass mark against measurements at 300 K. For 11 impurities that give few free carriers, r²SCAN's added thermal resistivity is typically off by a factor of 1.6, either way, where the mark was 1.5. The worst three are off by 2.5 to 3, and the conductivity itself typically by 22%. Of 21 pairs of their samples that differ clearly, 15 are in the right order. A twelfth impurity gave no result. It's much worse for dopants that give free carriers. For five in Si, 3C-SiC and GaN, the measured added resistivity is typically four times r²SCAN's, and can be far more, probably because the carriers' own scattering is left out. So these values aren't those of a crystal with that many free carriers. The change in the force constants is cut off beyond the nearest atoms, in every method alike. Against r²SCAN's own forces for a frozen sound wave, on ten dopants, that put the bonds' part of the scattering off by about 10% in the middle of the acoustic band, and by a typical factor of 1.5 (2.7 at worst) at the lowest frequencies tested, either way. Against published calculations of 12 defects, r²SCAN's added resistivity is within 40% for nine. For three shallow dopants it's about two to four times smaller than theirs, which we haven't explained."}, "results": {"r²SCAN": {"mean_conductivity_at_300_K_without_free_carriers_W_per_m_K": {"pure": 412, "1e17 per cm³": 408, "1e18 per cm³": 382, "1e19 per cm³": 271, "1e20 per cm³": 121, "1e21 per cm³": 39.8}, "defects_per_cm3_that_lower_it_by": {"a tenth": 1.5e+18, "half": 2.5e+19}, "with_1e20_defects_per_cm3": {"fall_at_300_K_percent": 71, "added_thermal_resistivity_at_300_K_m_K_per_kW": 5.9, "conductivity_at_300_K_with_part_of_the_scattering_W_per_m_K": {"the change of mass alone": 163, "the change of the bonds alone": 189}, "other_conductivities_W_per_m_K": {"across c, at 300 K": {"pure": 438, "with_defects": 122}, "along c, at 300 K": {"pure": 360, "with_defects": 118}, "at 200 K": {"pure": 898, "with_defects": 191}, "at 400 K": {"pure": 260, "with_defects": 92.2}, "at 600 K": {"pure": 150, "with_defects": 66.7}, "with boundaries that limit free paths to 20 nm, at 300 K": {"pure": 32.1, "with_defects": 20.1}, "with boundaries that limit free paths to 100 nm, at 300 K": {"pure": 93.8, "with_defects": 35.5}, "with boundaries that limit free paths to 1000 nm, at 300 K": {"pure": 233, "with_defects": 55.5}}, "below_which_half_of_the_heat_is_carried_by_relaxation_times_at_300_K": {"frequency_THz": {"pure": 5.1}, "free_path_nm": {"pure": 700}}, "mean_scattering_rates_of_phonons_at_300_K_per_ns": {"2 THz": {"by_the_defects": 1.2, "by_their_mass_alone": 0.72, "by_their_bonds_alone": 0.3, "in_the_pure_crystal": 1.9}, "3 THz": {"by_the_defects": 12, "by_their_mass_alone": 5.0, "by_their_bonds_alone": 1.6, "in_the_pure_crystal": 6.6}, "4 THz": {"by_the_defects": 270, "by_their_mass_alone": 28, "by_their_bonds_alone": 6.4, "in_the_pure_crystal": 6.6}, "6 THz": {"by_the_defects": 250, "by_their_mass_alone": 360, "by_their_bonds_alone": 120, "in_the_pure_crystal": 22}, "8 THz": {"by_the_defects": 220, "by_their_mass_alone": 96, "by_their_bonds_alone": 170, "in_the_pure_crystal": 30}, "12 THz": {"by_the_defects": 220, "by_their_mass_alone": 71, "by_their_bonds_alone": 200, "in_the_pure_crystal": 100}}}, "lowest_resonance": {"frequency_THz": 4.0}, "the_guest's_neighbours": [{"to": "3 Si", "distance_Å": 2.3, "stretching_constant_eV_per_Å2": 15.7}, {"to": "1 C", "distance_Å": 2.3, "stretching_constant_eV_per_Å2": 8.5}, {"to": "1 Si", "distance_Å": 2.66, "stretching_constant_eV_per_Å2": 5.2}], "C's_neighbours_in_the_pure_crystal": [{"to": "4 Si", "distance_Å": 1.89, "stretching_constant_eV_per_Å2": 10.1}], "principal_stiffnesses_against_moving_that_atom_alone_eV_per_Å2": {"Nb": [19.5, 30.4, 38.0], "C in the pure crystal": [25.3, 25.3, 25.5]}}, "HSE06": {"mean_conductivity_at_300_K_without_free_carriers_W_per_m_K": {"pure": 454, "1e17 per cm³": 449, "1e18 per cm³": 418, "1e19 per cm³": 291, "1e20 per cm³": 129, "1e21 per cm³": 42.3}, "defects_per_cm3_that_lower_it_by": {"a tenth": 1.3e+18, "half": 2.3e+19}, "with_1e20_defects_per_cm3": {"fall_at_300_K_percent": 72, "added_thermal_resistivity_at_300_K_m_K_per_kW": 5.6, "conductivity_at_300_K_with_part_of_the_scattering_W_per_m_K": {"the change of mass alone": 172, "the change of the bonds alone": 208}, "other_conductivities_W_per_m_K": {"across c, at 300 K": {"pure": 482, "with_defects": 130}, "along c, at 300 K": {"pure": 396, "with_defects": 126}, "at 200 K": {"pure": 973, "with_defects": 202}, "at 400 K": {"pure": 287, "with_defects": 98.5}, "at 600 K": {"pure": 165, "with_defects": 71.2}, "with boundaries that limit free paths to 20 nm, at 300 K": {"pure": 33.0, "with_defects": 20.6}, "with boundaries that limit free paths to 100 nm, at 300 K": {"pure": 98.2, "with_defects": 36.5}, "with boundaries that limit free paths to 1000 nm, at 300 K": {"pure": 251, "with_defects": 58.0}}, "below_which_half_of_the_heat_is_carried_by_relaxation_times_at_300_K": {"frequency_THz": {"pure": 5.1}, "free_path_nm": {"pure": 820}}, "mean_scattering_rates_of_phonons_at_300_K_per_ns": {"2 THz": {"by_the_defects": 1.1, "by_their_mass_alone": 0.72, "by_their_bonds_alone": 0.27, "in_the_pure_crystal": 1.8}, "3 THz": {"by_the_defects": 9.6, "by_their_mass_alone": 5.1, "by_their_bonds_alone": 1.4, "in_the_pure_crystal": 6.0}, "4 THz": {"by_the_defects": 190, "by_their_mass_alone": 28, "by_their_bonds_alone": 5.2, "in_the_pure_crystal": 5.9}, "6 THz": {"by_the_defects": 250, "by_their_mass_alone": 350, "by_their_bonds_alone": 120, "in_the_pure_crystal": 20}, "8 THz": {"by_the_defects": 210, "by_their_mass_alone": 95, "by_their_bonds_alone": 170, "in_the_pure_crystal": 30}, "12 THz": {"by_the_defects": 230, "by_their_mass_alone": 70, "by_their_bonds_alone": 210, "in_the_pure_crystal": 91}}}, "lowest_resonance": {"frequency_THz": 4.2}, "the_guest's_neighbours": [{"to": "1 C", "distance_Å": 2.28, "stretching_constant_eV_per_Å2": 9.2}, {"to": "2 Si", "distance_Å": 2.29, "stretching_constant_eV_per_Å2": 16.3}, {"to": "1 Si", "distance_Å": 2.29, "stretching_constant_eV_per_Å2": 15.1}, {"to": "1 Si", "distance_Å": 2.65, "stretching_constant_eV_per_Å2": 5.4}], "C's_neighbours_in_the_pure_crystal": [{"to": "4 Si", "distance_Å": 1.88, "stretching_constant_eV_per_Å2": 10.6}], "principal_stiffnesses_against_moving_that_atom_alone_eV_per_Å2": {"Nb": [19.9, 30.6, 38.8], "C in the pure crystal": [26.1, 26.1, 26.2]}}, "PBEsol": {"mean_conductivity_at_300_K_without_free_carriers_W_per_m_K": {"pure": 415, "1e17 per cm³": 410, "1e18 per cm³": 380, "1e19 per cm³": 262, "1e20 per cm³": 115, "1e21 per cm³": 38.3}, "defects_per_cm3_that_lower_it_by": {"a tenth": 1.3e+18, "half": 2.2e+19}, "with_1e20_defects_per_cm3": {"fall_at_300_K_percent": 72, "added_thermal_resistivity_at_300_K_m_K_per_kW": 6.3, "conductivity_at_300_K_with_part_of_the_scattering_W_per_m_K": {"the change of mass alone": 158, "the change of the bonds alone": 181}, "other_conductivities_W_per_m_K": {"across c, at 300 K": {"pure": 440, "with_defects": 116}, "along c, at 300 K": {"pure": 363, "with_defects": 114}, "at 200 K": {"pure": 888, "with_defects": 180}, "at 400 K": {"pure": 262, "with_defects": 88.4}, "at 600 K": {"pure": 151, "with_defects": 64.0}, "with boundaries that limit free paths to 20 nm, at 300 K": {"pure": 31.6, "with_defects": 19.5}, "with boundaries that limit free paths to 100 nm, at 300 K": {"pure": 92.0, "with_defects": 34.2}, "with boundaries that limit free paths to 1000 nm, at 300 K": {"pure": 230, "with_defects": 53.4}}, "below_which_half_of_the_heat_is_carried_by_relaxation_times_at_300_K": {"frequency_THz": {"pure": 4.9}, "free_path_nm": {"pure": 850}}, "mean_scattering_rates_of_phonons_at_300_K_per_ns": {"2 THz": {"by_the_defects": 1.4, "by_their_mass_alone": 0.85, "by_their_bonds_alone": 0.38, "in_the_pure_crystal": 2.2}, "3 THz": {"by_the_defects": 16, "by_their_mass_alone": 6.2, "by_their_bonds_alone": 2.0, "in_the_pure_crystal": 6.0}, "4 THz": {"by_the_defects": 250, "by_their_mass_alone": 38, "by_their_bonds_alone": 8.1, "in_the_pure_crystal": 5.8}, "6 THz": {"by_the_defects": 250, "by_their_mass_alone": 310, "by_their_bonds_alone": 130, "in_the_pure_crystal": 23}, "8 THz": {"by_the_defects": 210, "by_their_mass_alone": 78, "by_their_bonds_alone": 180, "in_the_pure_crystal": 35}, "12 THz": {"by_the_defects": 220, "by_their_mass_alone": 72, "by_their_bonds_alone": 210, "in_the_pure_crystal": 100}}}, "lowest_resonance": {"frequency_THz": 3.9}, "the_guest's_neighbours": [{"to": "1 C", "distance_Å": 2.27, "stretching_constant_eV_per_Å2": 8.8}, {"to": "3 Si", "distance_Å": 2.31, "stretching_constant_eV_per_Å2": 15.1}, {"to": "1 Si", "distance_Å": 2.66, "stretching_constant_eV_per_Å2": 4.8}], "C's_neighbours_in_the_pure_crystal": [{"to": "4 Si", "distance_Å": 1.89, "stretching_constant_eV_per_Å2": 10.2}], "principal_stiffnesses_against_moving_that_atom_alone_eV_per_Å2": {"Nb": [18.2, 28.1, 36.6], "C in the pure crystal": [24.3, 24.3, 24.3]}}}, "agreement": "At 300 K, 1e20 of these defects per cm³ lower the mean conductivity by 71% in r²SCAN, 72% in HSE06 and 72% in PBEsol. So the methods agree closely on the added resistivity, whose largest value is 1.12 times the smallest. Beside that of the C that it replaces, the guest's mean stiffness is 15% higher in r²SCAN, 14% higher in HSE06 and 14% higher in PBEsol. In every method the changes of mass and of the bonds scatter about equally. The lowest resonance is at 4.0 THz in r²SCAN, 4.2 THz in HSE06 and 3.9 THz in PBEsol.", "structure": {"host": {"cell_in_Å": {"r²SCAN": {"a": 3.076, "c": 10.071}, "HSE06": {"a": 3.069, "c": 10.048}, "PBEsol": {"a": 3.079, "c": 10.08}}, "sites_in_r²SCAN": [["Si", "2a", 0.0, 0.0, 0.0], ["Si", "2b", 0.3333, 0.6667, 0.25], ["C", "2a", 0.0, 0.0, 0.1874], ["C", "2b", 0.3333, 0.6667, 0.4381]], "starting_structure": "a calculated one from the Alexandria database"}, "the_guest's_place_in_r²SCAN_as_fractions_of_the_cell": [0.25, 0.125, 0.117], "nearby_atoms_in_r²SCAN_in_Å_from_the_guest_with_x_along_a_and_y_in_the_plane_of_a_and_b": [["Nb", 0.0, 0.0, 0.0], ["Si", -0.6, -0.34, -2.19], ["C", 1.05, 0.6, -1.95], ["Si", -0.71, 1.59, 1.51], ["Si", 1.02, -1.41, 1.51], ["C", 2.44, -0.34, 0.68], ["C", 0.93, 2.29, 0.69], ["Si", -2.01, -1.16, 1.3], ["Si", 2.53, -0.36, -1.22], ["Si", 0.95, 2.37, -1.22], ["C", -2.14, 0.6, -1.85], ["C", -0.55, -2.16, -1.85], ["Si", 2.47, 1.43, 1.36], ["C", -2.19, 2.41, 0.73], ["C", 0.99, -3.11, 0.74], ["Si", -2.1, 2.36, -1.15], ["Si", 0.99, -3.0, -1.15]]}, "notes": {"on all the methods": ["These values are for this defect alone, spread at random, with no clusters or precipitates. The higher concentrations may be far more than the crystal can dissolve.", "A charged defect comes with free carriers or with other defects that balance its charge, and their own scattering is left out, as is any heat that carriers conduct. For a shallow dopant, the free carriers can scatter more than the dopant does.", "The charge's pull on the ions is included only within the supercell. In 16 tests in r²SCAN, carrying it on to 11 Å by Coulomb's law typically raised the added resistivity by about 10% (from −4 to +21%), so it's probably a little low here, unless other charges screen that pull. The rates at the lowest frequencies typically rose by half, and at most nearly threefold, while some others fell. In 56 more tests it moved the lowest resonance by over 10% in about a tenth, and at most by a factor of two.", "In r²SCAN the guest has moved 1.0 Å off the site of the C that it replaces, so it isn't a plain substitution.", "Spin–orbit coupling is left out.", "In r²SCAN, the added resistivity at 1e20 per cm³ changes by 4.3% without the finest mesh of wavevectors, by relaxation times, and by 4.8% if the second neighbours' own force constants come from the strain alone.", "In the small supercell, one k-point leaves a force of up to 0.23 eV/Å in r²SCAN on the structure that was relaxed with several. So the defect feels its periodic images strongly there, and the other methods' differences from r²SCAN are less sure.", "The pure crystal's own force constants and scattering rates were calculated once beforehand, in 392 core-hours, which the runs below leave out.", "VASP prints its BRMIX warning once in a charged cell's first, rough run, since that starts from neutral atoms' density. That one is harmless."]}, "run_times": ["r²SCAN relaxation in VASP, 2 runs (72 to 256 atoms): 1,140 to 1,365 s each on 32 vCPUs (AMD EPYC, Intel Xeon).", "r²SCAN relaxation in VASP (72 atoms): 48 s on 16 vCPUs (Intel Xeon).", "r²SCAN force constants in VASP, 2 runs (72 atoms): 353 to 1,913 s each on 16 vCPUs (AMD EPYC).", "the change in the force constants, and the supercell's stability, 8 runs: 1 to 3 s each on 4 vCPUs (AMD EPYC, Intel Xeon).", "r²SCAN force constants in VASP, 7 runs (256 atoms): 1,691 to 3,563 s each on 32 vCPUs (AMD EPYC, Intel Xeon).", "the T-matrix, and the Boltzmann equation in phono3py, 3 runs: 239 to 352 s each on 16 vCPUs (AMD EPYC, Intel Xeon).", "the scattering's phase shifts, for any resonances, 3 runs: 69 to 85 s each on 16 vCPUs (AMD EPYC, Intel Xeon).", "HSE06 relaxation in VASP (72 atoms): 393 s on 16 vCPUs (Intel Xeon).", "HSE06 force constants in VASP, 2 runs (72 atoms): 872 to 2,143 s each on 16 vCPUs (AMD EPYC, Intel Xeon).", "PBEsol relaxation in VASP (72 atoms): 110 s on 16 vCPUs (AMD EPYC).", "PBEsol force constants in VASP (72 atoms): 691 s on 16 vCPUs (AMD EPYC)."]}